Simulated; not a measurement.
{"material": "amorphous Hf₉₄Mg₆ oxide", "nominal_atomic_percent": {"Hf": 31.97, "Mg": 2.04, "O": 65.99}, "how_its_cells_were_made": "The learned potential PET-MAD-S 1.6 cooled 6 melts of about 100 atoms (starting temperature 4200 to 4500 K) at 93 to 300 K/ps, with its pressure corrected to DFT's, to 45% of their starting temperature, and then to 300 K in a few ps. VASP, in r²SCAN+rVV10 without spin, then relaxed each glass's atoms and volume at 0 K. Springs kept the hot anions from pairing. So fast a quench leaves more disorder than a real glass has, and the composition may really crystallise or unmix.", "cell": "Number 4 of 6. One cell's values scatter about the glass's.", "atoms_in_the_cell": {"Hf": 32, "Mg": 2, "O": 66}, "structure": {"method": "A learned potential's quench, last relaxed in r²SCAN+rVV10 by our DFT code.", "cubic_cell_side_angstrom": 10.688, "positions_angstrom": {"Hf": [[3.2, 0.82, 7.66], [9.39, 3.53, 1.17], [5.51, 4.02, 6.5], [2.6, 5.12, 7.44], [2.04, 4.57, 1.98], [6.04, 10.4, 1.88], [5.66, 3.82, 2.06], [8.95, 2.74, 5.91], [1.65, 3.05, 9.52], [4.66, 5.49, 10.06], [1.38, 6.75, 4.85], [5.82, 2.28, 9.25], [6.19, 1.45, 4.49], [7.48, 5.2, 4.06], [0.32, 0.1, 5.69], [1.09, 9.37, 2.55], [10.05, 6.72, 1.72], [1.0, 10.11, 9.95], [2.04, 2.93, 5.25], [5.17, 7.36, 6.47], [8.0, 4.95, 9.32], [8.93, 0.66, 2.98], [3.51, 9.8, 4.69], [8.46, 9.47, 10.49], [1.89, 8.44, 7.4], [0.41, 6.49, 9.53], [4.5, 9.13, 10.12], [6.39, 10.03, 7.71], [9.15, 1.87, 8.93], [4.23, 7.09, 2.58], [8.97, 8.13, 7.12], [2.97, 1.22, 2.04]], "Mg": [[10.15, 5.21, 6.89], [7.0, 6.99, 1.54]], "O": [[8.57, 7.75, 0.69], [5.3, 8.38, 8.37], [3.63, 4.14, 5.87], [6.61, 5.85, 10.53], [2.15, 1.13, 9.42], [9.52, 9.61, 6.04], [3.98, 5.12, 1.42], [1.15, 4.84, 5.71], [5.72, 8.43, 2.12], [5.87, 1.86, 2.19], [0.17, 2.1, 5.06], [0.07, 7.12, 6.42], [7.11, 10.55, 3.63], [4.21, 7.3, 0.26], [8.46, 6.53, 2.99], [0.71, 4.82, 8.47], [9.85, 0.2, 9.87], [4.22, 0.0, 0.87], [9.68, 1.25, 7.1], [6.44, 9.6, 10.56], [2.84, 1.07, 5.67], [10.02, 1.94, 2.01], [9.05, 6.34, 8.27], [7.96, 3.07, 10.28], [1.57, 8.98, 5.24], [8.19, 2.05, 4.18], [10.48, 2.85, 10.16], [10.66, 4.7, 2.33], [4.56, 2.47, 7.72], [0.39, 7.51, 3.23], [1.98, 2.8, 7.44], [0.23, 8.64, 0.76], [6.93, 2.57, 6.24], [2.69, 3.0, 3.31], [4.86, 0.28, 8.85], [4.55, 0.38, 3.49], [2.02, 0.25, 3.52], [0.11, 8.42, 8.76], [1.26, 6.05, 0.62], [6.37, 4.1, 8.43], [8.97, 4.69, 5.32], [4.62, 5.76, 7.78], [2.88, 6.9, 6.24], [5.22, 3.45, 0.07], [7.31, 1.02, 8.7], [1.57, 0.07, 1.09], [2.29, 2.88, 0.83], [7.01, 8.29, 6.48], [2.93, 8.65, 2.84], [9.49, 5.39, 0.04], [3.62, 9.47, 6.76], [10.29, 10.17, 3.67], [2.63, 5.92, 3.44], [9.01, 3.67, 7.82], [8.05, 0.08, 1.28], [2.69, 9.24, 9.25], [8.14, 9.23, 8.53], [6.31, 5.78, 5.72], [4.61, 8.0, 4.62], [1.25, 10.45, 7.49], [5.72, 0.2, 6.03], [2.18, 6.82, 8.63], [3.12, 4.42, 9.35], [7.68, 4.06, 2.23], [5.89, 5.87, 2.85], [5.8, 3.57, 4.21]]}}, "density": {"method": "The volume that VASP's r²SCAN+rVV10 gave after the learned potential's quench.", "known_error": "It was 4% from the measured density (root mean square) in 45 oxide glasses and dense films.", "g_per_cm3": 9.27}, "thermal_conductivity": {"method": "Calculated by the harmonic theory of Allen and Feldman, in r²SCAN+rVV10 without spin, by our plane-wave PAW DFT code. That relaxed the cell's atoms again at its volume, to 0.003 eV/Å, and found its force constants by perturbation theory, at 500 eV and Γ. They were interpolated to 4×4×4 wavevectors, with the long-ranged forces of the Born charges. A mode's diffusivity sums its couplings to the others by the heat flux, and we gave that sum's delta function a Gaussian's standard deviation of 1.1 meV, which is four spacings of the lower half of the modes. The modes have Bose–Einstein statistics, and the structure is frozen at every temperature. Anharmonicity, the long free paths of sound waves, any electrons' heat and a film's interfaces are left out.", "known_error": "It usually reads low, and it failed its check on films. For about 55 bulk oxide glasses at room temperature, it gave a median 0.8 of the measured value, and 0.65 to 1.1 for eight in ten. About a quarter of those were measured as diffusivities, which we multiplied by our own heat capacities. For 19 oxide and nitride films the median was 0.8 too, but that range was 0.5 to 1.6, and it predicted the changes between one laboratory's films no better than assuming none. In–Zn and In–Ga–Zn oxides read 0.45 to 0.75, and no oxide of Hf or Zr could be checked. Other temperatures are nearly unchecked, and the cold values can be much lower still, as Si₃N₄'s was at 100 K.", "at_300_k_w_per_m_k": 0.851, "along_x_y_and_z_at_300_k_w_per_m_k": [0.8, 0.885, 0.87], "by_temperature_w_per_m_k": {"100 K": 0.418, "150 K": 0.575, "200 K": 0.697, "250 K": 0.787, "300 K": 0.851, "400 K": 0.933, "500 K": 0.978, "600 K": 1.01}}, "dielectric_response": {"method": "Perturbation theory in r²SCAN+rVV10 by our DFT code, on a shifted 2×2×2 mesh, with the ions' part from the harmonic modes at Γ. One soft mode can dominate that part in a cell.", "known_error": "These weren't themselves checked against measurements. In 356 oxide cells both constants were a median 2% above those of a method in VASP, whose static constant erred by about 25% against measured oxides. That one was 1.6 to 1.8 times too high for five of nine films with much La or Zr, and only 0.4 to 0.6 of the four highest measured constants, those of Nb₂O₅, SrTa₂O₆, LaLuO₃ and a bismuth borate.", "electronic_dielectric_constant": 4.36, "static_dielectric_constant": 20.0, "mean_born_charges_e": {"Hf": 5.01, "Mg": 2.11, "O": -2.49}}, "notes_on_the_results": {"remarks": ["1 of the 6 melts showed Bragg peaks at first, and ended amorphous only when cooled again, faster."]}, "run_times": ["r²SCAN+rVV10 relaxation, perturbation theory with a field and Allen–Feldman sums in our DFT code (100 atoms): 865 s on 16 vCPUs (AMD EPYC)."]}